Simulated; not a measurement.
{"material": "amorphous Ta₂O₅", "defect": "Mg in place of Ta", "method": "These results are calculated by density functional theory, in the hybrid HSE06 unless a key names another functional. The film is modelled by 6 periodic cells, with no surface, which were chosen from 8 for a low energy and a wide gap. First the learned potential PET-MAD-S 1.6 quenched them from the melt at about 70 K/ps, with springs to keep hot anions from pairing. r²SCAN then aged each by keeping whichever of over 100 local disturbances lowered it, and r²SCAN+rVV10 relaxed it to zero stress. Plain r²SCAN then relaxed its atoms once more. Each site is a random Ta atom of a cell. The film only relaxes about the defect, and isn't melted or annealed with it, so an impurity that was there during growth may be bonded otherwise. Our plane-wave PAW DFT code relaxed each charge at fixed volume and spin, first in r²SCAN (500 eV) from distorted starts and from the neighbouring charges' structures, and then in HSE06 (450 eV) from the best of those, at Γ. Spin–orbit coupling and zero-point motion are left out. Charged cells have Kumagai and Oba's correction, and vertical levels that of Gake et al., both in our own code, with the film's dielectric constants from perturbation theory in r²SCAN, at Γ in one to three of its cells.", "known_error": "In our tests, mostly on vacancies, H and main-group guests in oxides and nitrides, a site's thermodynamic level in HSE06 moved by 0.05 eV in VASP at the same structures (root mean square), by 0.2 in a cell four times as large, and by 0.2 with 60% more starts, which moved a mean of six sites by 0.1. Most hardly moved, and a few by 1 eV or more. Those starts moved HSE06's vertical levels by 0.4 eV, and formation energies in both HSE06 and r²SCAN by 0.2, apart from two sites in Si₃N₄. Where we compared them, HSE06's gaps of such cells lay from about 1.5 eV under measured ones (SiO₂ and AlN) to about 1 over (Nb₂O₅), so whether a level near an edge is in a real film's gap isn't settled.", "check_against_measurements": "In HSE06, eleven vertical levels in amorphous oxides were 0.9 eV from measured absorption, photoemission and detrapping energies (root mean square), which misses our bar of 0.6, though an absorption also has the attraction that these leave out. The error in a change was 1.2 eV, against 2.1 for predicting none. HSE06's thermodynamic levels in two silicate glasses failed against redox potentials in melts: under 80% of pairs were in order, and changes were worse than predicting none. A melt compensates each charge and these cells don't, and the errors follow the defect's charge, by about 1 eV for each unit.", "definitions": "A level is the Fermi level at which two relaxed charges are equal in energy, whatever barrier lies between them. A vertical level keeps the atoms of its first charge, and has no attraction between electron and hole. Each method's edges are its own highest filled and lowest empty levels of the same cell with nothing added. They can be tail states, and they and the film's own traps can lie on the miscoordinated atoms that a fast quench leaves. U is the level at which a charge gains an electron less that at which it loses one. It is given only at sites where every carrier is on or beside the defect, and the spin on the Mg changes in both steps with no bond between anions made or broken, so its mean needn't be the difference of the mean levels. A carrier counts as spread if under about half of it lies in a sphere of 15 atoms' volume. So small a cell can't hold a shallow, hydrogen-like state. A state with no unpaired electron is spin-restricted. Each method has its own state of each charge, which is the lowest that it found, except that one with a spread carrier has to be 0.7 eV lower to count, and one with a carrier trapped elsewhere 0.5 eV. Charges that weren't tried can be lower, as the film itself can trap further carriers. A bond is any contact within 0.45 Å of the covalent radii's sum that no third atom bridges at over 80°. Formation energies have the Fermi level at the method's own valence edge, and exchange atoms with hcp Mg and bcc Ta. They leave out what the glass itself gained, where undoing the defect shows a gain. If the Mg held all the change, its formal valence would be the charge plus 5. An atom's spin or share is that in its Voronoi cell.", "charges_tried": ["−1", "−2", "−3"], "site": "1 of 6", "place_angstrom": [3.16, 1.22, 9.7], "bonds_of_the_Ta_that_was_there_in_r2scan": "O at 1.84, O at 1.89, O at 2.00, O at 2.01, O at 2.03, O at 2.13 Å", "the_host_cells_atoms_by_number_of_bonds_in_r2scan": {"O": {"2": 53, "3": 22}, "Ta": {"5": 9, "6": 20, "7": 1}}, "structure_before_relaxing_made_from_the_r2scan_host": {"lattice_angstrom": [[11.413, -0.349, -0.217], [-0.349, 11.32, 0.13], [-0.217, 0.13, 11.125]], "positions_angstrom": {"O1": [8.39, 8.03, 9.64], "O2": [5.21, 3.06, 1.51], "O3": [7.69, 10.3, 8.72], "O4": [4.25, 1.83, 8.13], "O5": [6.27, 1.08, 4.28], "O6": [5.85, 6.81, 9.1], "O7": [4.13, 5.44, 6.31], "O8": [10.69, 1.02, 4.06], "O9": [8.63, 0.53, 6.04], "O10": [5.92, 9.08, 10.5], "O11": [3.2, 9.25, 10.87], "O12": [-0.06, 3.34, 7.17], "O13": [9.57, 10.36, 0.02], "O14": [6.86, 10.73, 1.04], "O15": [0.57, 10.47, 2.25], "O16": [1.5, 1.7, 1.94], "O17": [8.65, 8.27, 1.44], "O18": [6.28, 3.87, 9.94], "O19": [6.14, 5.51, 0.68], "O20": [3.11, 7.39, 8.04], "O21": [9.28, 5.94, 2.8], "O22": [1.87, -0.03, 10.65], "O23": [9.98, 3.54, 9.46], "O24": [7.25, 4.32, 3.04], "O25": [9.88, 3.52, 2.8], "O26": [8.43, 2.85, 4.96], "O27": [3.79, 1.83, 3.54], "O28": [4.26, 0.06, 5.82], "O29": [0.79, 9.4, 8.11], "O30": [2.76, 4.32, 2.14], "O31": [4.85, 0.27, 10.2], "O32": [7.99, 2.65, 7.74], "O33": [5.07, 8.6, 1.82], "O34": [8.62, 4.3, 0.26], "O35": [10.56, 4.83, 5.13], "O36": [10.38, 7.06, 7.51], "O37": [-0.1, 9.56, 10.89], "O38": [4.64, -0.11, 1.82], "O39": [7.36, 7.9, 7.12], "O40": [9.51, 7.58, 5.26], "O41": [2.03, 5.76, 4.74], "O42": [10.84, 8.05, 3.03], "O43": [1.51, 5.67, 7.2], "O44": [3.31, 2.27, -0.01], "O45": [3.38, 6.04, 10.67], "O46": [-0.06, 10.22, 5.11], "O47": [5.37, 9.81, 4.08], "O48": [7.79, 2.05, 1.37], "O49": [1.08, 4.5, 9.56], "O50": [0.58, 5.94, 2.25], "O51": [5.66, 3.14, 6.14], "O52": [4.26, 6.37, 3.05], "O53": [8.23, 5.36, 8.29], "O54": [10.3, 0.76, 1.53], "O55": [6.51, 0.71, 7.27], "O56": [1.75, 1.97, 8.68], "O57": [1.31, 8.18, 5.63], "O58": [0.87, 3.44, 4.14], "O59": [4.16, 7.89, 5.22], "O60": [0.0, 1.75, 10.65], "O61": [-0.08, 3.71, 1.16], "O62": [7.08, 7.5, 3.71], "O63": [2.76, 10.75, 8.67], "O64": [1.24, 7.51, 9.92], "O65": [10.34, 6.47, 0.13], "O66": [8.16, 1.45, 9.95], "O67": [2.15, 7.98, 2.87], "O68": [8.76, 9.84, 3.85], "O69": [7.89, 5.47, 5.55], "O70": [9.85, 9.88, 6.76], "O71": [5.2, 9.53, 7.87], "O72": [10.32, 0.97, 8.2], "O73": [2.59, 10.44, 4.03], "O74": [3.85, 4.58, 8.75], "O75": [2.52, 3.27, 6.22], "Ta76": [1.1, 9.34, 3.69], "Ta77": [3.37, 2.61, 1.91], "Ta78": [4.61, 0.02, 3.74], "Ta79": [1.64, 9.44, 9.86], "Ta80": [-0.04, 2.52, 2.77], "Ta81": [8.88, 4.51, 4.22], "Ta82": [5.29, 7.96, 3.55], "Ta83": [5.01, 10.03, 0.52], "Ta84": [5.13, 5.49, 10.12], "Ta85": [-0.27, 8.85, 6.7], "Ta86": [9.63, 10.88, 5.09], "Ta87": [9.72, 8.22, -0.1], "Ta88": [4.08, 3.7, 7.03], "Ta89": [6.92, 3.82, 1.33], "Ta90": [2.92, 6.97, 6.23], "Ta91": [0.11, 2.85, 9.08], "Ta92": [0.8, 4.33, 5.88], "Ta93": [10.36, 4.92, 1.32], "Ta94": [4.39, 11.24, 7.65], "Ta95": [8.16, 3.8, 9.28], "Ta96": [2.38, 6.06, 2.94], "Ta97": [8.63, 6.63, 6.84], "Ta98": [8.56, 0.57, 0.56], "Ta99": [8.53, 0.69, 8.09], "Ta100": [6.61, 8.67, 8.83], "Ta101": [0.32, 0.05, 0.55], "Ta102": [9.0, 7.9, 3.32], "Ta103": [2.12, 6.02, 9.21], "Ta104": [7.01, 1.89, 5.72], "Mg105": [3.16, 1.22, 9.7]}}, "gap_in_hse06_ev": 4.85, "gap_in_r2scan_ev": 3.75, "levels": [{"charges": "−1/−2", "above_valence_edge_in_hse06_ev": 2.06, "below_conduction_edge_in_hse06_ev": 2.79, "above_valence_edge_in_r2scan_ev": 1.13, "notes_on_hse06": ["Here the spin changes on the atoms beside the Mg, and hardly on the Mg itself."]}, {"charges": "−2/−3", "above_valence_edge_in_hse06_ev": 1.51, "below_conduction_edge_in_hse06_ev": 3.34, "above_valence_edge_in_r2scan_ev": 0.8, "notes_on_hse06": ["Here the spin changes on the atoms beside the Mg, and hardly on the Mg itself."]}, {"charges": "−1/−3", "above_valence_edge_in_hse06_ev": 1.79, "below_conduction_edge_in_hse06_ev": 3.07, "above_valence_edge_in_r2scan_ev": 0.96}], "vertical_levels": [{"from_charge": "−2", "to_charge": "−3", "above_valence_edge_in_hse06_ev": 3.4, "below_conduction_edge_in_hse06_ev": 1.45}], "states_in_hse06": [{"charge": "−1", "unpaired_electrons": 0, "carriers": "on or beside the defect", "lowest_of_the_charges_tried_at_fermi_levels": "below 1.79 eV", "formation_energy_in_r2scan_ev": 7.6, "correction_included_in_hse06_ev": 0.22, "bonds_of_the_added_Mg": "O at 1.87, O at 1.89, O at 2.06, O at 2.11, O at 2.16, O at 2.16 Å", "new_bonds_between_anions": ["O31–O63 at 1.47 Å"], "other_minima": [{"uncorrected_energy_over_this_in_hse06_ev": 0.73, "unpaired_electrons": 2}], "unpaired_electrons_tried_in_either_method": [0, 2], "starts": {"HSE06": 3, "r²SCAN": 17}, "largest_force_ev_per_angstrom": 0.028, "relaxed_positions_of_atoms_that_moved_over_0.15_angstrom": {"O2": [5.18, 3.23, 1.51], "O6": [5.89, 6.76, 8.94], "O10": [5.78, 8.91, 10.4], "O11": [3.06, 9.09, 11.13], "O14": [6.74, 10.74, 0.76], "O17": [8.56, 8.3, 1.56], "O22": [1.73, -0.16, 10.66], "O27": [3.86, 1.73, 3.29], "O29": [1.01, 9.5, 8.19], "O30": [2.7, 4.45, 2.0], "O31": [4.52, -0.21, 9.77], "O33": [5.27, 8.4, 1.85], "O36": [10.51, 7.16, 7.56], "O37": [-0.2, 9.42, 11.0], "O38": [4.71, -0.31, 1.77], "O53": [8.38, 5.37, 8.29], "O56": [1.67, 1.81, 8.53], "O59": [4.25, 7.88, 5.34], "O62": [7.12, 7.48, 3.91], "O63": [3.13, 10.55, 9.03], "O70": [9.99, 9.93, 6.83], "Ta77": [3.3, 2.7, 1.73], "Ta79": [1.54, 9.33, 10.04], "Ta82": [5.34, 7.92, 3.71], "Ta83": [4.97, 9.71, 0.61], "Ta85": [-0.11, 8.92, 6.78], "Ta87": [9.59, 8.22, 0.0], "Ta88": [4.05, 3.55, 7.05], "Ta91": [0.23, 2.72, 9.04]}}, {"charge": "−2", "unpaired_electrons": 1, "carriers": "on or beside the defect", "formation_energy_in_r2scan_ev": 8.73, "correction_included_in_hse06_ev": 0.56, "bonds_of_the_added_Mg": "O at 1.89, O at 1.92, O at 2.09, O at 2.11, O at 2.15, O at 2.16 Å", "atoms_with_most_spin": [{"atom": "O31", "spin": 0.74, "from_the_added_atom_angstrom": 2.1, "bonds": "Mg at 2.11, Ta at 2.16, Ta at 2.34 Å"}, {"atom": "O63", "spin": 0.24, "from_the_added_atom_angstrom": 2.2, "bonds": "Ta at 1.95, Ta at 2.06, Mg at 2.16 Å"}], "other_minima": [{"uncorrected_energy_over_this_in_hse06_ev": 0.13, "unpaired_electrons": 1}], "unpaired_electrons_tried_in_either_method": [1], "starts": {"HSE06": 3, "r²SCAN": 10}, "largest_force_ev_per_angstrom": 0.035, "relaxed_positions_of_atoms_that_moved_over_0.15_angstrom": {"O14": [6.81, 10.76, 0.86], "O27": [3.83, 1.71, 3.33], "O30": [2.7, 4.41, 2.0], "O31": [4.88, 0.02, 9.91], "O33": [5.22, 8.46, 1.81], "O38": [4.71, -0.31, 1.82], "O63": [2.87, 10.62, 8.74], "Ta77": [3.3, 2.66, 1.75], "Ta83": [5.0, 9.85, 0.57], "Ta88": [4.03, 3.55, 7.08]}}, {"charge": "−3", "unpaired_electrons": 0, "lowest_of_the_charges_tried_at_fermi_levels": "above 1.79 eV", "formation_energy_in_r2scan_ev": 9.53, "correction_included_in_hse06_ev": 1.02, "bonds_of_the_added_Mg": "O at 1.89, O at 1.94, O at 2.08, O at 2.11, O at 2.13, O at 2.22 Å", "unpaired_electrons_tried_in_either_method": [0], "starts": {"HSE06": 2, "r²SCAN": 9}, "largest_force_ev_per_angstrom": 0.035, "relaxed_positions_of_atoms_that_moved_over_0.15_angstrom": {"O27": [3.81, 1.72, 3.4], "O31": [4.98, 0.1, 10.01], "Ta88": [4.04, 3.55, 7.09]}}]}